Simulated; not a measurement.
{"formula": "CsRbI2", "space_group": "P4/mmm", "property": "orbital make-up of the electronic states", "method": {"name": "r²SCAN+rVV10, with Löwdin's projections of the states", "program": "our DFT code", "known_error": "In our tests on 61 crystals, our DFT code and VASP agreed within 0.05 eV on a centre and 1 point on a share nine times in ten, but another choice of orbitals often changes a share by 10 to 60% of itself, and typically moves a centre by 0.1 eV, or by 0.3 for an early metal's d and 0.7 for a metal's p."}, "notes": ["Our DFT code projects the states on free atoms' orbitals, made orthogonal by Löwdin's method, and our own script averages over energy, so counts and shares are approximate.", "A shell's centre is the mean energy of the middle 80% of its filled states, over all its element's atoms, and its marks are the means around their 10% and 90% points. Its count includes its share of the bonds, so a formally empty shell has one too.", "Energies are from the valence-band top, and states are counted down to −17 eV. A shell may have gaps between its marks, so its centre is a mean and needn't be a level. Weight in a distant band can pull a mark far out, and the centre too.", "The shares of the highest filled and the lowest empty state are means over any states that are degenerate with them. Those within 0.3 eV can differ, since a flatter band nearby can outweigh that state.", "The empty d shell of Cs isn't projected on, so the other atoms' shares take in part of that weight.", "These states are calculated without spin–orbit coupling, which would split Cs 5p, I 5p and Rb 4p.", "The remaining notes are on the crystal's structure and ground state.", "The gap of a halide in r²SCAN+rVV10 is typically 25 to 35% too narrow, by our tests.", "With spin–orbit coupling a gap in r²SCAN+rVV10 is usually too narrow, so it needn't be nearer the real one than the gap without."], "caution": "Some of these results are doubtful; see the notes after them.", "structure": {"cell": {"a": 4.447, "c": 8.933}, "sites": [["Cs", "1a", 0, 0, 0], ["Rb", "1b", 0, 0, 0.5], ["I", "2h", 0.5, 0.5, 0.2594]], "relaxed_in": "r²SCAN+rVV10", "starting_structure": "a calculated one from the Alexandria database"}, "values": {"filled_shells": {"Cs 5p": {"electrons_per_atom": 6.0, "centre_eV": -7.45, "lower_mark_eV": -7.6, "upper_mark_eV": -7.3}, "Rb 4p": {"electrons_per_atom": 6.0, "centre_eV": -10.02, "lower_mark_eV": -10.2, "upper_mark_eV": -9.9}, "I 5p": {"electrons_per_atom": 5.7, "centre_eV": -0.82, "lower_mark_eV": -1.4, "upper_mark_eV": -0.2}}, "shares_within_0.3_eV_of_the_valence_band_top_percent": {"I 5p": 98, "the rest": 2}, "shares_within_0.3_eV_of_the_conduction_band_bottom_percent": {"I 5p": 1, "the rest": 99}, "shares_of_the_highest_filled_state_percent": {"I 5p": 100}, "shares_of_the_lowest_empty_state_percent": {"the rest": 100}}, "ground_state": {"method": "r²SCAN+rVV10", "program": "our DFT code", "energy_above_hull_meV_per_atom": 3, "magnetic_order": "none"}, "notes_on_the_results": {"notes": ["The highest energy at which Cs 5p holds most of the states is −7.18 eV, and the next band begins 5.35 eV above that. The highest energy at which Rb 4p holds most of the states is −9.88 eV, and the next band begins 2.15 eV above that.", "The rest of the states lies in shells that aren't named, such as most elements' outer s, or in no orbital, as between the atoms. At the conduction-band bottom it is so large that the named shells are a poor description. Most metals' empty p shells aren't projected on, so their neighbours' counts and shares take in part of that weight."]}, "run_times": {"this_property": ["Our DFT code, r²SCAN+rVV10 single point with density of states (4 atoms, 108 k-points, 1,183-point k-mesh for the density of states): 41 s on 4 vCPUs (Intel Xeon)."]}}